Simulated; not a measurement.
{"formula": "Hg2WO4", "space_group": "C2/c", "property": "large polarons", "method": {"name": "r²SCAN, by Fröhlich's model and Feynman's solution of it, from the band masses, the Born charges and the vibrations at Γ", "program": "dft", "known_error": "In our tests on six simple semiconductors and halides, the electrons' coupling lay within 20% of the value that follows from measurements in five (listed by Devreese, arXiv:cond-mat/0004497) and was half of it in CuCl (whose measured phonon we took from memory), and holes, edges of d or f bands and compounds of Pb, Bi or Po weren't tested."}, "notes": ["Spin–orbit coupling is left out. Where an edge is made of the levels of Hg or W, other than s levels, it can change that carrier's mass severalfold, and the other values change with the mass.", "Masses are in electron masses, at the polar phonons' energy from each band edge, and α is the Fröhlich coupling. The model leaves out short-range forces, which can trap a carrier whatever its α.", "Here k is in the reciprocal vectors of the cell that is given.", "The remaining notes are on the crystal's structure and ground state.", "The gap in r²SCAN is typically 20 to 30% too narrow, by our tests."], "values": {"electron_frohlich_coupling": 2.33, "electron_polaron_binding_meV": 92, "electron_polaron_mass_m_e": 1.1, "hole_frohlich_coupling": 2.0, "hole_polaron_binding_meV": 81, "hole_polaron_mass_m_e": 1.0, "mean_longitudinal_polar_phonon_meV": 40}, "structure": {"cell": {"a": 8.793, "b": 11.67, "c": 4.934, "beta": 114.98}, "sites": [["Hg", "8f", 0.1416, 0.1109, 0.4785], ["W", "4e", 0, 0.5981, 0.25], ["O", "8f", 0.1328, 0.4514, 0.1496], ["O", "8f", 0.1426, 0.3075, 0.7018]], "relaxed_in": "r²SCAN", "starting_structure": "a calculated one from the Materials Project"}, "ground_state": {"method": "r²SCAN", "program": "dft", "energy_above_hull_meV_per_atom": 0, "magnetic_order": "none"}, "notes_on_the_results": {"notes": ["ε∞ is 5.66 and ε₀ is 16.0, and 1/ε∞ − 1/ε₀, as a mean over directions, is 0.116. The longitudinal polar modes that screen most lie between 10 and 107 meV. One mean stands for them only roughly.", "Electrons, at a point near k = (0.88, 0, −0.51): the conductivity mass is 0.59, and α uses ⟨√m⟩² = 0.84. Summed over the polar modes, α is 2.33, and with a mean phonon of 38 meV the length √(ħ/2mω) is 10.9 Å. The polaron is bound by 91.7 meV, and its mass is 1.1. With the band's anisotropy, the coupling is taken to add to the polaron's mass as α = 3.07 would in a round band. By direction and band, the masses run from about 0.23 to 3.2 or more, so one mass stands for them only roughly.", "Holes, at a point near k = (0.39, 0, −0.29): the conductivity mass is 0.67, and α uses ⟨√m⟩² = 0.71. Summed over the polar modes, α is 2.00, and with a mean phonon of 39 meV the length √(ħ/2mω) is 11.7 Å. The polaron is bound by 80.8 meV, and its mass is 1.0.", "The remaining notes are on the crystal's structure and ground state.", "An estimate puts this formula's other structure higher. It rests on a stored DFT result in the DFT code's r²SCAN+rVV10, shifted by a fit to the scale of the DFT code's r²SCAN. Only the shift depends on a structure that a learned potential relaxed."]}, "run_times": {"this_property": ["r²SCAN DFPT Γ-point phonons, permittivity and Born charges with their ground state (14 atoms, 72 k-points, further k-points of its own for the field's response): 66 s on 16 vCPUs (AMD EPYC).", "r²SCAN single point with band energies, 2 runs (14 atoms, 45 k-points, bands at 197 k-points): 10 to 12 s each on 16 vCPUs (AMD EPYC).", "r²SCAN single point with band energies, 3 runs (14 atoms, 45 k-points): from 8 s (bands at 1 k-point) to 9 s (bands at 11 k-points) on 4 vCPUs (AMD EPYC), summing to 26 s.", "Together these used 25 vCPU-minutes."]}}